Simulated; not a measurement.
{"formula": "SiC", "space_group": "P3m1", "property": "large polarons", "method": {"name": "r²SCAN, by Fröhlich's model and Feynman's solution of it, from the band masses, the Born charges and the vibrations at Γ", "program": "dft", "known_error": "In our tests on six simple semiconductors and halides, the electrons' coupling lay within 20% of the value that follows from measurements in five (listed by Devreese, arXiv:cond-mat/0004497) and was half of it in CuCl (whose measured phonon we took from memory), and holes, edges of d or f bands and compounds of Pb, Bi or Po weren't tested."}, "notes": ["Masses are in electron masses, at the polar phonons' energy from each band edge, and α is the Fröhlich coupling. The model leaves out short-range forces, which can trap a carrier whatever its α.", "The remaining notes are on the crystal's structure and ground state.", "The gap in r²SCAN is typically 20 to 30% too narrow, by our tests."], "structure": {"cell": {"a": 3.078, "c": 47.85}, "sites": [["Si", "1a", 0, 0, 0], ["Si", "1a", 0, 0, 0.1053], ["Si", "1a", 0, 0, 0.2106], ["Si", "1a", 0, 0, 0.3159], ["Si", "1a", 0, 0, 0.5264], ["Si", "1a", 0, 0, 0.6842], ["Si", "1a", 0, 0, 0.8947], ["Si", "1b", "1/3", "2/3", 0.0527], ["Si", "1b", "1/3", "2/3", 0.2632], ["Si", "1b", "1/3", "2/3", 0.4211], ["Si", "1b", "1/3", "2/3", 0.6316], ["Si", "1b", "1/3", "2/3", 0.7368], ["Si", "1b", "1/3", "2/3", 0.8421], ["Si", "1c", "2/3", "1/3", 0.1579], ["Si", "1c", "2/3", "1/3", 0.3684], ["Si", "1c", "2/3", "1/3", 0.4737], ["Si", "1c", "2/3", "1/3", 0.579], ["Si", "1c", "2/3", "1/3", 0.7895], ["Si", "1c", "2/3", "1/3", 0.9474], ["C", "1a", 0, 0, 0.0395], ["C", "1a", 0, 0, 0.1447], ["C", "1a", 0, 0, 0.25], ["C", "1a", 0, 0, 0.3553], ["C", "1a", 0, 0, 0.5659], ["C", "1a", 0, 0, 0.7238], ["C", "1a", 0, 0, 0.9342], ["C", "1b", "1/3", "2/3", 0.0922], ["C", "1b", "1/3", "2/3", 0.3028], ["C", "1b", "1/3", "2/3", 0.4607], ["C", "1b", "1/3", "2/3", 0.671], ["C", "1b", "1/3", "2/3", 0.7763], ["C", "1b", "1/3", "2/3", 0.8816], ["C", "1c", "2/3", "1/3", 0.1975], ["C", "1c", "2/3", "1/3", 0.4079], ["C", "1c", "2/3", "1/3", 0.5132], ["C", "1c", "2/3", "1/3", 0.6185], ["C", "1c", "2/3", "1/3", 0.8291], ["C", "1c", "2/3", "1/3", 0.987]], "relaxed_in": "r²SCAN", "starting_structure": "a measured one from the Crystallography Open Database"}, "values": {"electron_frohlich_coupling": 0.386, "electron_polaron_binding_meV": 47, "electron_polaron_mass_m_e": 0.54, "hole_frohlich_coupling": null, "hole_polaron_binding_meV": null, "hole_polaron_mass_m_e": null, "mean_longitudinal_polar_phonon_meV": 121}, "ground_state": {"method": "r²SCAN", "program": "dft", "energy_above_hull_meV_per_atom": 0, "magnetic_order": "none"}, "notes_on_the_results": {"notes": ["ε∞ is 6.62 and ε₀ is 9.95, and 1/ε∞ − 1/ε₀, as a mean over directions, is 0.0506. The longitudinal polar modes that screen most lie at about 121 meV.", "Electrons, at M: the conductivity mass is 0.50, and α uses ⟨√m⟩² = 0.52. Summed over the polar modes, α is 0.39, and with a mean phonon of 121 meV the length √(ħ/2mω) is 7.8 Å. The polaron is bound by 46.9 meV, and its mass is 0.54. With the band's anisotropy, the coupling adds to the polaron's mass, to first order, as α = 0.46 would in a round band. By direction and band, the masses run from about 0.23 to 1.2 or more, so one mass stands for them only roughly.", "Holes, at Γ: by our interpolation, one of their bands is flat, or curves the other way, in some direction, so no mass is given, and the model isn't applied.", "Each band within 0.12 eV of an edge is calculated out to 0.4 Å⁻¹ from it, and interpolated smoothly between the calculated directions. The conductivity mass is from the carriers' mean squared speed in those bands, by Boltzmann's weights. Their kT is set to two fifths of the phonons' energy, so that a parabolic band's current would be carried at that energy.", "For the coupling and the range of masses, a band is taken as a parabola in each direction, which understates α and the polaron's mass where it flattens further out. Where it doesn't reach the phonons' energy, the parabola is fitted where it comes nearest to that, and is rough. In the coupling, a split-off band counts by its Boltzmann factor at 300 K, or is left out if it's over 0.04 eV away and flat in some direction. A polaron's mass is the conductivity mass times the factor that Feynman's whole solution gives for the ellipsoid that best fits its band."]}, "run_times": {"this_property": ["r²SCAN DFPT Γ-point phonons, permittivity and Born charges with their ground state (38 atoms, 64 k-points, further k-points of its own for the field's response): 2.7 min on 16 vCPUs (AMD EPYC).", "r²SCAN single point with band energies, 2 runs (38 atoms, 64 k-points): 20 s (bands at 56 k-points) and 35 s (bands at 98 k-points) on 16 vCPUs (AMD EPYC).", "r²SCAN single point with band energies (38 atoms, 64 k-points, bands at 169 k-points): 2.2 min on 16 vCPUs (Intel Xeon).", "Together these used 93 vCPU-minutes."]}}